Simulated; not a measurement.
{"formula": "HoNiGa4", "space_group": "Cmcm", "property": "orbital make-up of the electronic states", "method": {"name": "r²SCAN, with Löwdin's projections of the states", "program": "our DFT code", "known_error": "In our tests on 61 crystals, our DFT code and VASP agreed within 0.05 eV on a centre and 1 point on a share nine times in ten, but another choice of orbitals often changes a share by 10 to 60% of itself, and typically moves a centre by 0.1 eV, or by 0.3 for an early metal's d and 0.7 for a metal's p."}, "notes": ["Our DFT code projects the states on free atoms' orbitals, made orthogonal by Löwdin's method, and our own script averages over energy, so counts and shares are approximate.", "A shell's centre is the mean energy of the middle 80% of its filled states, over all its element's atoms, and its marks are the means around their 10% and 90% points. Its count includes its share of the bonds, so a formally empty shell has one too.", "Energies are from the Fermi level, and states are counted down to −12 eV, or −17 for Ho 5d, Ga 4s and Ga 4p. A shell may have gaps between its marks, so its centre is a mean and needn't be a level. Weight in a distant band can pull a mark far out, and the centre too.", "Densities of states are of both spins, and are converged to about 5%, except beside narrow peaks and in dips. Those at the Fermi level are averaged over about 0.1 eV, so beside a steep edge they take in its tail.", "The rest of the states lies in shells that aren't named, such as most elements' outer s, or in no orbital, as between the atoms. Most metals' empty p shells aren't projected on, so their neighbours' counts and shares take in part of that weight.", "The d shell of Ho is wide enough to take in part of the neighbours' states, so its weight in the filled states and at the Fermi level can be too high.", "The remaining notes are on the crystal's structure and ground state.", "Ho is calculated as trivalent, with its 4f electrons held in the core, so their moment and levels are left out. Its PAW file is pslibrary's, regenerated with an added f projector that was set by agreement with VASP."], "structure": {"cell": {"a": 4.046, "b": 15.08, "c": 6.528}, "sites": [["Ho", "4c", 0, 0.3803, 0.25], ["Ni", "4c", 0, 0.7244, 0.25], ["Ga", "4a", 0, 0, 0], ["Ga", "4c", 0, 0.5707, 0.25], ["Ga", "8f", 0, 0.1856, 0.0519]], "relaxed_in": "r²SCAN", "starting_structure": "a measured one from the Crystallography Open Database"}, "values": {"filled_shells": {"Ho 5d": {"electrons_per_atom": 2.3, "centre_eV": -3.01, "lower_mark_eV": -7.4, "upper_mark_eV": -0.6}, "Ni 3d": {"electrons_per_atom": 8.9, "centre_eV": -2.45, "lower_mark_eV": -3.7, "upper_mark_eV": -1.4}, "Ga 4s": {"electrons_per_atom": 1.1, "centre_eV": -6.7, "lower_mark_eV": -10.2, "upper_mark_eV": -2.5}, "Ga 4p": {"electrons_per_atom": 2.1, "centre_eV": -3.85, "lower_mark_eV": -8.6, "upper_mark_eV": -1.0}}, "states_at_the_fermi_level_per_eV_per_atom": 0.29, "mean_states_per_eV_per_atom_in_ranges_from_the_fermi_level": {"−1.5 to 0 eV": 0.39, "−0.3 to 0 eV": 0.3, "0 to 0.3 eV": 0.24, "0 to 1.5 eV": 0.33}, "shares_at_the_fermi_level_percent": {"Ga 4p": 44, "Ho 5d": 24, "Ni 3d": 17, "Ga 4s": 11, "the rest": 4}, "states_at_the_fermi_level_per_eV_per_atom_of_its_element": {"Ho 5d": 0.42, "Ni 3d": 0.3, "Ga 4s": 0.048, "Ga 4p": 0.19}}, "ground_state": {"method": "r²SCAN", "program": "our DFT code", "energy_above_hull_meV_per_atom": 0, "magnetic_order_without_4f_moments": "none"}, "notes_on_the_results": {"notes": ["Within 1.5 eV of the Fermi level the density of states, per eV and atom and averaged over about 0.1 eV, is highest (0.73) at the lower end of that range. Within 1.5 eV of the Fermi level it is lowest (0.22) at +0.25 eV."]}, "run_times": {"this_property": ["Our DFT code, r²SCAN single point with density of states (12 atoms, 486 k-points, 2,890-point k-mesh for the density of states): 57 s on 16 vCPUs (AMD EPYC)."]}}